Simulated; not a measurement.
{"formula": "MnInO3", "space_group": "P6_3/mmc", "property": "a calculation that gave no result", "of": {"calculation": "a core-hole calculation", "settings": {"element": "Mn", "functional": "hse06"}}, "method": {"name": "a core-hole calculation in HSE06, for the crystal as relaxed in r²SCAN+U (U = 1.7 eV on Mn)", "program": "dft"}, "notes": ["The remaining notes are on the crystal's structure and ground state.", "Another structure of this formula, one from the Materials Project in space group P6_3cm, lies 6 meV per atom below the crystal.", "A real form can lie above another if it is made at high pressure or temperature. DFT can also misrank two forms, as r²SCAN puts rutile above anatase, and hcp Co above bcc.", "In our tests on oxides, the gap in r²SCAN with a U missed measured ones by 0.5 eV on average, and was about as often too wide as too narrow.", "r²SCAN+U can choose the wrong magnetic order, or give one to a crystal that really has none."], "caution": "The crystal's structure or ground state is in some doubt; see the notes after the results.", "structure": {"cell": {"a": 3.403, "c": 11.599}, "sites": [["Mn", "2c", "1/3", "2/3", 0.25], ["In", "2a", 0, 0, 0], ["O", "2b", 0, 0, 0.25], ["O", "4f", "1/3", "2/3", 0.0852]], "relaxed_in": "r²SCAN+U (U = 1.7 eV on Mn)", "starting_structure": "a calculated one from the Materials Project"}, "ground_state": {"method": "r²SCAN+U", "program": "dft", "energy_above_hull_meV_per_atom": 7, "magnetic_order": "antiferromagnetic", "kind_of_order_is_decided_in_this_method": false}, "notes_on_the_results": {"notes": ["The DFT code gave no binding energy, since with the hole the supercell's moments or occupations changed by more than it allows for a hole.", "The remaining notes are on the crystal's structure and ground state.", "The magnetic order is undecided, since the states that were compared may fill their orbitals differently.", "In rougher runs, whose k-points may differ, another magnetic order lies only 1.0 meV per Mn below the one that is given, and has a gap in r²SCAN+U that is about 0.4 eV wider.", "In its magnetic order, a distortion strains the crystal by up to 0.6%, which is averaged out in the structure that is given."]}, "run_times": {"this_calculation": ["HSE06 single point (20 atoms, 32 k-points, spin-polarised): 1.9 min on 16 vCPUs (AMD EPYC).", "PBEsol+U DFPT permittivity and Born charges with their ground state (20 atoms, 162 k-points, further k-points of its own for the field's response, spin-polarised): 60 s on 16 vCPUs (AMD EPYC).", "pydefect, image-charge correction: 2 s on 4 vCPUs (AMD EPYC).", "HSE06 ΔSCF core-level binding energy from a ground state and a core-hole run, with its final state rejected (80 atoms, 8 k-points, spin-polarised): 64 min on 32 vCPUs (AMD EPYC).", "Together these used 35 vCPU-hours."]}}